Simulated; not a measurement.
{"title": "The residual resistivity of CuAl2 (θ phase) with Mo on sites of Al, 2.9 for each 100 of all its sites, which is 4% of its Al sites", "composition, at.%": {"Cu": 33.3, "Al": 63.8, "Mo": 2.9}, "the perfect crystal": "CuAl2 (θ phase), I4/mcm (140)", "series": ["The residual resistivity of CuAl2 (θ phase) with Mo on sites of Al", "The residual resistivity of CuAl2 (θ phase) with defects, about 3 for each 100 of all the crystal's sites", "The residual resistivity of aluminides with Mo on sites of Al, about 3 for each 100 of all the crystal's sites"], "method": "The Kubo–Greenwood formula, summed by our own script on the levels and velocities of plane-wave PAW DFT in VASP 6.6.1, in r²SCAN, PBEsol and LDA, all on structures that PBEsol relaxed at 400 eV on 2×2×2 k-points. Each method has one self-consistent run on each cell, on 8 other inequivalent k-points, at 400 eV, with a Gaussian smearing of 0.1 eV and the PBE PAW datasets Al, Cu and Mo. The runs have no spin, and no moments were tried. A periodic cell conducts perfectly by itself, so each one's conductivity, as a mean over directions, was summed with an added scattering rate η of 0.1 to 0.5 eV (a Lorentzian's half width), and fitted to 1/(ρ + aη) + cη. The result is the cells' mean ρ, and the extrapolation is our own. The atoms are at rest, so it leaves out phonons, as well as grain boundaries, surfaces, spin–orbit coupling and localisation beyond the cell.", "structures found by": "Three supercells of different shapes each had 70 Cu and 140 Al sites. In each, 6 random Al atoms were replaced by Mo. Each cell was shaken and relaxed on the learned potential PET-MAD, and PBEsol then relaxed its atoms and its cell. The disorder is frozen in, and wasn't annealed. We didn't calculate whether the crystal would hold so much, or would hold it in this form, so a real film may instead have other defects, clusters or a second phase.", "our tests": "We compared about 680 of our results with about 3 defects for each 100 sites, in PBEsol, with the dilute limit by another method and program, which they needn't match exactly. In hosts with ample carriers, about 530 defects with no spin gave a median of 0.99 times that limit, with four fifths between 0.78 and 1.22 times, and all between 0.3 and 2.5. Another 70 weak scatterers, whose limit is under 5 µΩ·cm, gave 0.8 to 2.3 times, and 34 that were run with spin 0.2 to 1.9. In semimetals and other hosts with few carriers, 46 gave 0.1 to 3.3 times. That leaves out the cases that we call unresolved and ten whose guests lay in another place, and no larger amount was compared. The functionals share these errors, so their spread is no bound on them.", "lab check": "This method narrowly passed its lab check on crystals. r²SCAN (or PBEsol, for three with moments) was off by a factor of 1.32 on average, where our limit for passing is 1.35, against the measured residual resistivities of 21 crystals with 2 to 26% of vacancies or solutes. It gave 0.6 to 1.3 times the measured value, but 3.5 times for one nitride whose perfect crystal is unstable. It put in the right order all ten pairs that differ only in amount, and whose measured values differ by over 20%. None had interstitials or exchanged atoms, and none was of NiAl, TiN, Ru, Mo, Rh or Ir.", "results": {"r²SCAN": {"the residual resistivity, in µΩ·cm": 51.4, "the same from each cell alone, µΩ·cm": [55.3, 50.3, 48.6], "the same from η of 0.2 to 0.6 eV, µΩ·cm": 52.4, "the same for the perfect crystal, which should give zero, µΩ·cm": 0.8, "states at the Fermi level, per eV and atom": 0.34, "the perfect crystal's states there": 0.29}, "PBEsol": {"the residual resistivity, in µΩ·cm": 49.9, "the same from each cell alone, µΩ·cm": [53.5, 48.8, 47.3], "the same from η of 0.2 to 0.6 eV, µΩ·cm": 50.7, "the same for the perfect crystal, which should give zero, µΩ·cm": 0.7, "states at the Fermi level, per eV and atom": 0.36, "the perfect crystal's states there": 0.31}, "LDA": {"the residual resistivity, in µΩ·cm": 49.4, "the same from each cell alone, µΩ·cm": [52.8, 48.6, 46.8], "the same from η of 0.2 to 0.6 eV, µΩ·cm": 50.2, "the same for the perfect crystal, which should give zero, µΩ·cm": 0.7, "states at the Fermi level, per eV and atom": 0.36, "the perfect crystal's states there": 0.31}}, "the methods' range, as % of their mean": 4, "the resistivity over the number of defects for each 100 of all the sites, µΩ·cm": {"r²SCAN": 18, "PBEsol": 17, "LDA": 17}, "each element's rough share of the states at the Fermi level within the atoms' spheres, in r²SCAN, %": {"Cu": 44, "Al": 33, "Mo": 23}, "the relaxed cells, in PBEsol": {"density, g/cm³": 4.76, "the perfect crystal's density, g/cm³": 4.49, "swelling over the perfect crystal with as many sites, % by volume (unsure by 0.5 points or more)": -0.8, "the largest principal strain of any cell against the perfect crystal, at equal volumes, % (unsure by up to 2 points)": 0.9, "rms move of the atoms from their sites, Å": 0.12, "shortest and typical distance from an atom of the first element to the nearest of the second, Å": {"Mo–Mo": [3.37, 5.0], "Mo–Cu": [2.65, 2.7], "Mo–Al": [2.52, 2.56], "Cu–Cu": [2.34, 2.39], "Cu–Al": [2.42, 2.52], "Al–Al": [2.59, 2.7]}}, "the first cell": {"vectors, Å": [[-12.022, -6.012, 4.75], [-6.008, 12.006, -4.765], [-3.029, -9.034, -11.954]], "atoms, Å": [["Al", -16.04, -6.99, -7.19], ["Al", -16.12, -5.04, -9.56], ["Al", -17.14, -3.95, -7.23], ["Al", -14.17, 0.85, -11.93], ["Al", -12.99, -3.98, -9.6], ["Al", -12.9, -2.16, -11.98], ["Al", -14.17, -1.01, -9.59], ["Al", -5.11, -8.07, -9.57], ["Al", -10.1, -1.12, -12.05], ["Al", -10.07, 0.85, -14.3], ["Al", -11.18, 2.03, -11.92], ["Al", -14.14, -5.06, -7.17], ["Al", -12.93, -9.87, -4.84], ["Al", -12.97, -8.03, -7.19], ["Al", -14.07, -6.95, -4.81], ["Al", -11.08, -2.06, -9.56], ["Al", -10.04, -5.07, -9.56], ["Al", -11.08, -3.98, -7.2], ["Al", -8.23, 0.83, -11.91], ["Al", -6.86, -3.95, -9.57], ["Al", -6.98, -2.14, -11.9], ["Al", -8.12, -0.93, -9.56], ["Al", -7.79, -4.8, -7.19], ["Al", -13.04, 2.01, -9.55], ["Al", -7.07, -8.03, -7.19], ["Al", -8.11, -7.0, -4.83], ["Al", -5.03, -2.06, -9.51], ["Al", -3.95, -6.85, -7.19], ["Al", -3.98, -4.98, -9.46], ["Al", -10.97, -7.93, -4.97], ["Al", -16.16, -1.08, -7.36], ["Al", -16.07, 0.9, -9.57], ["Al", -17.11, 2.01, -7.14], ["Al", -14.21, 0.87, -7.18], ["Al", -13.02, -3.96, -4.78], ["Al", -13.04, -2.08, -7.19], ["Al", -14.16, -0.97, -4.79], ["Al", -11.11, 3.93, -9.56], ["Al", -10.02, -0.92, -7.17], ["Al", -10.04, 0.97, -9.56], ["Al", -11.1, 2.05, -7.2], ["Al", -2.02, -4.89, -7.03], ["Al", -7.02, 2.06, -9.59], ["Al", -19.02, -2.04, -7.26], ["Al", -8.1, 5.15, -9.56], ["Al", -11.1, -2.06, -4.79], ["Al", -9.94, -6.95, -2.46], ["Al", -9.98, -5.07, -4.84], ["Al", -11.03, -3.93, -2.44], ["Al", -8.11, 0.99, -7.17], ["Al", -6.86, -3.95, -4.81], ["Al", -6.99, -1.99, -7.17], ["Al", -8.07, -0.91, -4.78], ["Al", -17.09, -2.07, -4.82], ["Al", -4.05, -0.99, -7.18], ["Al", -16.02, -5.07, -4.83], ["Al", -5.1, 2.08, -7.18], ["Al", -5.02, -2.07, -4.85], ["Al", -9.91, 5.12, -7.19], ["Al", -3.97, -4.93, -4.87], ["Al", -4.99, -3.99, -2.38], ["Al", -14.08, -5.1, -2.38], ["Al", -12.91, -8.05, -2.38], ["Al", -13.92, -7.0, 0.0], ["Al", -10.92, -7.91, -0.03], ["Al", -16.01, -1.0, -2.4], ["Al", -16.05, 0.99, -4.81], ["Al", -17.1, 1.99, -2.42], ["Al", -8.03, -5.07, -2.41], ["Al", -12.99, 2.02, -4.79], ["Al", -12.98, 3.94, -7.21], ["Al", -14.06, 5.04, -4.8], ["Al", -14.11, 0.92, -2.39], ["Al", -12.91, -3.94, -0.03], ["Al", -13.01, -2.09, -2.42], ["Al", -14.08, -0.99, -0.01], ["Al", -11.09, 3.91, -4.8], ["Al", -9.97, -0.95, -2.43], ["Al", -10.04, 0.93, -4.83], ["Al", -11.14, 2.0, -2.39], ["Al", -7.95, 7.06, -7.29], ["Al", -7.02, 2.08, -4.74], ["Al", -7.03, 4.01, -7.15], ["Al", -7.97, 4.95, -4.53], ["Al", -11.01, -2.04, -0.03], ["Al", -15.9, 5.08, -2.35], ["Al", -9.92, -5.02, -0.03], ["Al", -10.98, -3.94, 2.4], ["Al", -8.01, 0.94, -2.41], ["Al", -6.92, -3.98, -0.02], ["Al", -6.93, -2.08, -2.44], ["Al", -8.03, -0.94, -0.05], ["Al", -5.07, 3.91, -4.7], ["Al", -3.93, -0.97, -2.4], ["Al", -3.9, 0.86, -4.82], ["Al", -4.9, 1.93, -2.4], ["Al", -1.98, 0.91, -2.39], ["Al", -7.07, 7.89, -4.65], ["Al", -6.93, 9.91, -7.17], ["Al", -2.06, -1.01, -0.02], ["Al", -14.0, 7.0, -2.39], ["Al", -13.03, 2.01, -0.02], ["Al", -12.98, 3.95, -2.35], ["Al", -17.13, -3.99, -11.9], ["Al", -5.03, -2.06, 0.0], ["Al", -9.99, 4.91, -2.4], ["Al", -9.86, 6.9, -4.72], ["Al", -11.01, 7.97, -2.37], ["Al", -14.14, -5.14, -11.97], ["Al", -12.9, -9.89, -9.6], ["Al", -9.99, 0.92, 0.0], ["Al", -14.13, -6.94, -9.57], ["Al", -7.02, 2.04, -0.04], ["Al", -10.99, -4.1, -12.18], ["Al", -17.19, 3.81, -0.02], ["Al", -3.99, 4.9, -2.36], ["Al", -16.02, 0.88, -0.03], ["Al", -8.18, -1.05, -14.34], ["Al", -10.98, -7.91, -9.41], ["Al", -16.11, -1.1, -11.81], ["Al", -9.92, -11.09, -9.59], ["Al", -11.08, -9.96, -7.19], ["Al", -8.14, -5.15, -11.99], ["Al", -7.03, -9.99, -9.55], ["Al", -3.93, 0.89, 0.01], ["Al", -8.13, -6.96, -9.55], ["Al", -17.14, -8.16, -9.56], ["Al", -3.94, -7.01, -11.92], ["Al", -12.91, -2.08, 2.38], ["Al", -5.02, -4.03, -11.94], ["Al", -14.08, -11.06, -7.21], ["Al", -19.17, -4.16, -9.56], ["Al", -18.98, -2.06, -11.94], ["Al", -14.13, -13.01, -4.85], ["Cu", -18.14, -6.13, -8.37], ["Cu", -6.06, -0.01, -10.75], ["Cu", -15.0, -3.08, -10.77], ["Cu", -15.06, -3.06, -8.39], ["Cu", -12.12, -0.01, -13.11], ["Cu", -12.08, -0.05, -10.73], ["Cu", -15.03, -9.01, -6.03], ["Cu", -14.95, -8.95, -3.64], ["Cu", -12.1, -5.98, -8.37], ["Cu", -12.07, -5.97, -5.99], ["Cu", -9.0, -3.07, -10.7], ["Cu", -9.05, -2.95, -8.36], ["Cu", -9.03, -9.08, -6.0], ["Cu", -15.09, 2.95, -8.37], ["Cu", -6.0, -6.06, -8.41], ["Cu", -6.0, -6.07, -5.97], ["Cu", -18.17, 0.05, -8.41], ["Cu", -18.05, -0.04, -6.0], ["Cu", -15.07, -3.01, -5.99], ["Cu", -15.05, -3.06, -3.59], ["Cu", -12.1, -0.03, -8.36], ["Cu", -12.11, -0.03, -5.98], ["Cu", -9.05, 3.04, -10.78], ["Cu", -9.03, 3.04, -8.39], ["Cu", -12.03, -6.0, -3.59], ["Cu", -11.96, -5.93, -1.22], ["Cu", -9.06, -2.94, -5.98], ["Cu", -8.98, -3.03, -3.64], ["Cu", -6.06, 0.06, -8.37], ["Cu", -6.05, 0.09, -5.97], ["Cu", -6.02, -6.03, -3.59], ["Cu", -11.96, 5.99, -5.97], ["Cu", -2.94, -2.88, -5.96], ["Cu", -3.01, -2.97, -3.58], ["Cu", -5.99, 5.95, -8.37], ["Cu", -6.02, 5.96, -5.96], ["Cu", -14.98, 3.0, -5.99], ["Cu", -14.99, 3.0, -3.57], ["Cu", -15.06, -3.05, -1.2], ["Cu", -2.9, 2.94, -3.58], ["Cu", -12.08, -0.04, -3.6], ["Cu", -12.05, -0.05, -1.21], ["Cu", -9.05, 3.04, -5.99], ["Cu", -9.11, 2.89, -3.6], ["Cu", -11.93, -5.95, 1.19], ["Cu", -11.97, -6.07, 3.57], ["Cu", -8.96, -3.0, -1.25], ["Cu", -8.95, -2.97, 1.15], ["Cu", -5.97, -0.05, -3.62], ["Cu", -5.96, -0.06, -1.21], ["Cu", -9.0, 8.98, -5.95], ["Cu", -9.06, 9.04, -3.56], ["Cu", -15.08, 2.98, -1.19], ["Cu", -18.12, -6.14, -10.77], ["Cu", -12.03, 5.96, -3.59], ["Cu", -12.02, 5.97, -1.19], ["Cu", -12.02, 0.0, 1.18], ["Cu", -15.03, -9.03, -8.4], ["Cu", -9.1, 2.89, -1.2], ["Cu", -12.08, -6.03, -10.78], ["Cu", -5.94, 5.94, -3.54], ["Cu", -8.96, -3.09, -13.11], ["Cu", -11.99, -11.99, -8.42], ["Cu", -12.09, -11.97, -6.02], ["Cu", -9.06, -9.0, -10.79], ["Cu", -9.04, -9.04, -8.38], ["Cu", -2.91, 2.93, -1.18], ["Cu", -6.07, -6.05, -10.78], ["Cu", -9.1, 2.9, -15.52], ["Cu", -9.15, 2.95, -13.12], ["Mo", -17.41, -2.32, -9.61], ["Mo", -9.63, -6.58, -7.19], ["Mo", -5.14, -3.82, -7.16], ["Mo", -18.71, 2.3, -4.75], ["Mo", -8.24, 6.76, -2.38], ["Mo", -6.81, 3.65, -2.39]]}, "run_times": ["relaxations with the learned potential PET-MAD, and not DFT, 4 runs (210 atoms): 39 to 43 s each on 4 vCPUs (AMD EPYC, Intel Xeon).", "PBEsol relaxation, in VASP, 7 runs (210 atoms): 405 to 5,382 s each on 32 vCPUs (AMD EPYC, Intel Xeon).", "r²SCAN single point with optical matrix elements, in VASP, 6 runs (210 atoms): 1,344 to 5,567 s each on 32 vCPUs (AMD EPYC, Intel Xeon).", "PBEsol single point with optical matrix elements, in VASP, 6 runs (210 atoms): 1,329 to 8,121 s each on 32 vCPUs (AMD EPYC, Intel Xeon).", "LDA single point with optical matrix elements, in VASP, 6 runs (210 atoms): 1,351 to 2,292 s each on 32 vCPUs (AMD EPYC)."]}